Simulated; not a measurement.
{"material": "amorphous SiO₂/largely crystalline HfO₂ with an oxide layer of 50% Al and 50% Mg", "family": "dipole layers between amorphous silica and largely crystalline hafnia", "design": {"dopant": "Al", "codopant": "Mg", "share": 50}, "added_cations_1e14_per_cm2": {"Al": 3.63, "Mg": 3.63}, "method": "Learned potentials made this structure. NEP89 quenched the two films, and PET-MAD relaxed them, and then, with every mass set to 25 u, melted the middle of the stack at 5000 K, held it at 3200 K for 4.5 ps, cooled it to 1400 K in 9 ps and then to 100 K, and relaxed it. r²SCAN at 500 eV (PAW, Γ point, dipole correction) then relaxed it for up to 12 steps, towards 0.12 eV/Å. Atoms tagged 0 stayed where the potentials put them, and those tagged 2 moved as one body. The undoped stacks' and crystalline oxides' values were calculated beforehand in the DFT code, with the same PAW files. A threshold shift is the vacuum step of a blank, which is the same stack with a layer of HfO₂, less this stack's.", "check_against_measurements": "This method missed its check: for six elements, differences between mean shifts were 0.32 V off, where 0.25 was allowed and predicting no change gives 0.44. That supports a large change's direction, and not its size. The other quantities are unchecked. Measured with Al alone, in other stacks: +40 mV for each 10¹⁴/cm² (Suarez-Segovia et al., IEEE Electron Device Letters), and +0.12 V for 0.56 nm of its oxide (Zheng et al., IEEE Transactions on Electron Devices, 2022).", "limits": "There is no silicon channel, gate metal or fixed charge, and the layer was put at the interface by hand. The potentials have no explicit long-range electrostatics. PET-MAD's energies favour large dipoles more than r²SCAN's do, so it probably exaggerates differences between layers. The slab's free faces can set its gap. The melt's height is fixed by an assumed volume for each oxide, which the added thickness mostly repeats.", "note": "This is one small glass. Its step scatters from glass to glass by 0.6 to 1.2 V, depending on the layer, so only the mean of many is a prediction. A state's shares are as the DFT code divides it among the atoms, and another division would give other shares.", "zero_of_the_shifts": "The blank only adds HfO₂ to HfO₂, which should shift nothing, yet its vacuum step lies 0.26 ± 0.05 V from that of the stack with no layer, for an unknown cause. So the zero of these shifts is unsure by about that much, and those from the blank were mostly more negative than the measured ones.", "threshold_shift_of_all_cells_V": {"mean": -0.264, "standard_error": 0.083, "cells": 128, "mean_from_the_stack_with_no_layer": 0.0}, "r2SCAN": {"vacuum_step_hafnia_less_silica_eV": -1.166, "slab_gap_eV": 4.287, "highest_filled_state_shares": {"O": 0.96, "Si": 0.0, "Hf": 0.04, "Mg": 0.0, "Al": 0.0}, "lowest_empty_state_shares": {"O": 0.39, "Si": 0.0, "Hf": 0.61, "Mg": 0.0, "Al": 0.0}, "threshold_shift_V": -0.327, "largest_force_left_eV_per_angstrom": 0.115, "dopants": {"Al": {"effective_coordination_number": 4.43, "oxygen_bond_angstrom": 1.805, "share_of_its_oxygens_on_Si": 0.5, "share_of_its_oxygens_on_Hf": 0.5}, "Mg": {"effective_coordination_number": 4.53, "oxygen_bond_angstrom": 2.075, "share_of_its_oxygens_on_Si": 0.47, "share_of_its_oxygens_on_Hf": 0.68}}, "Si_O_Si_bridges": 41, "oxygens_on_one_Si": 14, "O_O_bonds": 0}, "HSE06_on_that_structure": {"vacuum_step_hafnia_less_silica_eV": -1.29, "slab_gap_eV": 5.349}, "structure_from_the_learned_potentials": {"cell_angstrom": [10.5, 10.5, 28.0], "elements": "O Si Si O O Si Si O O Si O O Si O O O O O Si O O O O O O O O O Si O O Si O O O Si Si O O O Si O O O Si O O Si O O Si Si Si O Si O O O O Si O O Si Si Si O Si Si O O O O Hf Hf O Hf Hf O O O Hf Hf O O O O O O O O O O Hf O O O Hf Hf Hf O O O O O O Hf O Hf O O O O O O O O O Hf Hf Hf O O O Hf O O O Hf O O Hf Hf Hf O O Hf O O Hf O O Hf O Hf O Mg Mg O O Al O O O O Al O O Al O Mg Al Mg", "tags": "100010111110100100110000101010101110111100001000010111000110101000100110121112112212122212122221121221112221121211222221211111121211212222111122111111111111111111", "positions_angstrom": [[10.256, 0.049, 9.893], [2.773, 7.508, 5.982], [5.548, 6.995, 6.786], [3.584, 1.217, 7.727], [2.148, 7.933, 12.116], [3.217, 6.475, 8.492], [10.062, 5.128, 10.523], [2.089, 2.276, 9.683], [3.659, 0.3, 10.393], [4.486, 0.119, 11.81], [7.561, 2.58, 9.208], [2.497, 7.604, 7.581], [0.816, 2.961, 15.551], [8.548, 8.969, 5.824], [0.393, 4.509, 6.56], [10.273, 9.637, 12.536], [6.854, 7.806, 7.298], [10.115, 5.268, 8.923], [3.532, 1.555, 9.334], [4.673, 9.061, 12.249], [9.142, 8.653, 8.394], [6.147, 5.694, 6.024], [2.276, 0.732, 5.594], [8.913, 0.657, 7.361], [0.081, 3.64, 11.016], [10.33, 0.14, 5.216], [10.122, 3.016, 14.488], [8.212, 4.478, 7.268], [10.144, 0.303, 11.495], [4.796, 1.503, 5.444], [8.622, 5.312, 11.166], [2.027, 4.667, 6.514], [2.944, 6.704, 10.039], [0.691, 1.468, 11.895], [4.8, 2.463, 9.73], [0.05, 9.358, 8.814], [6.082, 3.357, 9.354], [9.685, 9.878, 19.174], [7.42, 9.107, 11.814], [3.121, 7.138, 14.459], [6.69, 4.342, 6.725], [7.545, 0.778, 5.1], [4.416, 7.71, 5.829], [2.776, 3.269, 6.104], [7.352, 0.077, 11.202], [5.593, 3.934, 7.867], [2.401, 5.958, 5.546], [9.656, 5.201, 7.376], [9.346, 6.672, 6.765], [8.644, 1.022, 11.753], [8.824, 0.057, 5.829], [1.461, 2.697, 11.128], [1.626, 7.327, 10.744], [0.924, 8.336, 9.711], [1.202, 10.078, 5.922], [2.55, 5.073, 8.002], [4.798, 6.534, 8.146], [0.584, 6.175, 11.151], [2.282, 2.84, 14.894], [6.364, 1.635, 5.857], [6.277, 4.429, 10.54], [6.475, 1.238, 7.44], [7.138, 5.021, 11.812], [3.366, 1.736, 6.211], [7.773, 1.135, 8.423], [0.888, 9.844, 7.512], [1.892, 7.862, 13.698], [8.456, 7.984, 7.09], [6.737, 3.186, 5.612], [5.972, 0.803, 11.625], [7.521, 0.041, 9.581], [1.851, 8.677, 5.328], [4.846, 2.822, 18.626], [4.571, 2.174, 22.474], [6.622, 0.905, 15.373], [8.374, 3.31, 18.671], [0.878, 8.41, 18.715], [2.82, 1.025, 22.898], [8.355, 2.131, 17.015], [8.204, 4.982, 17.497], [2.818, 10.091, 21.37], [6.323, 10.089, 21.369], [2.581, 3.23, 12.095], [4.57, 3.426, 20.892], [4.878, 0.769, 17.75], [6.323, 8.717, 22.839], [9.821, 8.716, 22.85], [8.082, 8.678, 20.887], [7.582, 7.803, 16.645], [2.818, 6.278, 22.899], [5.985, 7.443, 18.617], [4.571, 0.702, 21.083], [9.818, 4.836, 21.375], [8.07, 5.954, 21.079], [6.322, 1.024, 22.897], [2.824, 10.102, 19.247], [7.907, 8.597, 18.707], [4.57, 7.424, 22.471], [4.391, 6.162, 18.977], [1.062, 8.678, 20.887], [8.073, 3.428, 20.89], [10.09, 2.085, 18.855], [7.768, 10.226, 17.389], [0.821, 1.622, 16.544], [1.07, 0.705, 21.082], [2.817, 4.837, 21.377], [4.569, 5.951, 21.084], [1.176, 3.387, 18.702], [5.902, 4.718, 19.08], [6.322, 3.466, 22.845], [1.184, 6.982, 17.203], [8.072, 0.705, 21.079], [9.419, 9.999, 15.282], [6.576, 5.187, 15.166], [1.069, 3.427, 20.895], [2.816, 8.717, 22.839], [6.32, 6.276, 22.898], [8.072, 2.172, 22.472], [6.32, 4.838, 21.374], [6.65, 6.015, 16.879], [4.571, 8.676, 20.887], [6.358, 9.824, 19.375], [2.85, 2.336, 18.409], [6.415, 3.272, 14.787], [7.492, 3.818, 12.921], [6.697, 2.106, 18.957], [10.017, 4.628, 19.26], [8.072, 7.424, 22.47], [6.117, 8.649, 14.303], [9.816, 3.464, 22.848], [9.787, 0.592, 17.421], [2.995, 7.272, 16.451], [1.067, 7.425, 22.471], [3.122, 7.679, 18.645], [9.817, 6.272, 22.899], [9.821, 10.086, 21.372], [9.82, 1.021, 22.9], [1.068, 5.953, 21.083], [4.562, 9.38, 18.577], [0.386, 7.57, 14.188], [5.7, 3.037, 16.779], [7.466, 9.555, 15.435], [2.82, 3.467, 22.85], [1.069, 2.171, 22.477], [3.787, 0.792, 13.132], [2.472, 0.646, 17.442], [10.079, 5.797, 17.547], [0.715, 4.122, 16.806], [1.985, 9.428, 14.299], [6.637, 1.342, 17.18], [6.48, 6.4, 12.313], [9.593, 7.421, 18.65], [0.955, 9.787, 17.339], [4.438, 5.959, 16.957], [0.139, 9.348, 14.216], [2.867, 4.811, 19.261], [3.955, 9.05, 16.531], [3.299, 2.522, 13.524], [4.828, 3.242, 13.861], [4.106, 9.486, 14.364], [6.19, 8.109, 12.592], [9.313, 2.916, 12.753]]}, "structure_after_r2SCAN": {"cell_angstrom": [10.5, 10.5, 28.0], "elements": "O Si Si O O Si Si O O Si O O Si O O O O O Si O O O O O O O O O Si O O Si O O O Si Si O O O Si O O O Si O O Si O O Si Si Si O Si O O O O Si O O Si Si Si O Si Si O O O O Hf Hf O Hf Hf O O O Hf Hf O O O O O O O O O O Hf O O O Hf Hf Hf O O O O O O Hf O Hf O O O O O O O O O Hf Hf Hf O O O Hf O O O Hf O O Hf Hf Hf O O Hf O O Hf O O Hf O Hf O Mg Mg O O Al O O O O Al O O Al O Mg Al Mg", "tags": "100010111110100100110000101010101110111100001000010111000110101000100110121112112212122212122221121221112221121211222221211111121211212222111122111111111111111111", "positions_angstrom": [[10.286, 0.077, 9.856], [2.773, 7.508, 5.982], [5.548, 6.995, 6.786], [3.584, 1.217, 7.727], [2.166, 8.008, 12.04], [3.217, 6.475, 8.492], [10.073, 5.17, 10.513], [2.075, 2.302, 9.616], [3.664, 0.31, 10.324], [4.503, 0.136, 11.722], [7.555, 2.572, 9.209], [2.497, 7.604, 7.581], [0.915, 3.09, 15.376], [8.548, 8.969, 5.824], [0.393, 4.509, 6.56], [10.394, 9.662, 12.461], [6.854, 7.806, 7.298], [10.115, 5.268, 8.923], [3.526, 1.588, 9.308], [4.708, 9.081, 12.14], [9.142, 8.653, 8.394], [6.147, 5.694, 6.024], [2.276, 0.732, 5.594], [8.913, 0.657, 7.361], [0.068, 3.666, 10.968], [10.33, 0.14, 5.216], [10.225, 3.088, 14.326], [8.212, 4.478, 7.268], [10.198, 0.335, 11.454], [4.796, 1.503, 5.444], [8.633, 5.414, 11.115], [2.027, 4.667, 6.514], [2.961, 6.697, 10.036], [0.722, 1.518, 11.84], [4.782, 2.499, 9.737], [0.05, 9.358, 8.814], [6.079, 3.363, 9.343], [9.711, 9.922, 18.847], [7.475, 9.162, 11.887], [2.966, 6.762, 14.25], [6.69, 4.342, 6.725], [7.545, 0.778, 5.1], [4.416, 7.71, 5.829], [2.776, 3.269, 6.104], [7.386, 0.101, 11.198], [5.593, 3.934, 7.867], [2.401, 5.958, 5.546], [9.656, 5.201, 7.376], [9.346, 6.672, 6.765], [8.689, 1.034, 11.722], [8.824, 0.057, 5.829], [1.462, 2.747, 11.056], [1.64, 7.336, 10.71], [0.917, 8.311, 9.672], [1.202, 10.078, 5.922], [2.55, 5.073, 8.002], [4.798, 6.534, 8.146], [0.63, 6.17, 11.153], [2.381, 2.838, 14.764], [6.364, 1.635, 5.857], [6.294, 4.476, 10.472], [6.475, 1.238, 7.44], [7.161, 5.044, 11.74], [3.366, 1.736, 6.211], [7.773, 1.135, 8.423], [0.888, 9.844, 7.512], [1.869, 7.73, 13.593], [8.456, 7.984, 7.09], [6.737, 3.186, 5.612], [5.993, 0.824, 11.576], [7.537, 0.031, 9.577], [1.851, 8.677, 5.328], [4.825, 2.779, 18.411], [4.623, 2.142, 22.153], [6.628, 0.93, 15.075], [8.28, 3.397, 18.372], [0.983, 8.496, 18.386], [2.872, 0.994, 22.578], [8.299, 2.221, 16.704], [8.245, 5.094, 17.205], [2.87, 10.06, 21.05], [6.375, 10.058, 21.048], [2.596, 3.309, 11.983], [4.622, 3.395, 20.572], [4.823, 0.724, 17.44], [6.374, 8.686, 22.518], [9.873, 8.684, 22.53], [8.133, 8.647, 20.567], [7.805, 7.88, 16.305], [2.87, 6.246, 22.579], [6.109, 7.418, 18.259], [4.622, 0.671, 20.763], [9.87, 4.805, 21.054], [8.122, 5.923, 20.759], [6.373, 0.993, 22.576], [2.821, 9.983, 18.919], [7.997, 8.608, 18.395], [4.622, 7.393, 22.15], [4.529, 6.073, 18.655], [1.114, 8.647, 20.567], [8.125, 3.397, 20.57], [9.966, 2.122, 18.618], [7.764, 10.275, 17.076], [0.875, 1.856, 16.52], [1.121, 0.674, 20.761], [2.869, 4.806, 21.057], [4.621, 5.92, 20.764], [1.131, 3.308, 18.381], [6.056, 4.643, 18.847], [6.374, 3.435, 22.525], [1.256, 7.079, 16.929], [8.124, 0.674, 20.758], [9.502, 10.15, 15.066], [6.692, 5.17, 14.872], [1.121, 3.396, 20.574], [2.868, 8.686, 22.518], [6.372, 6.245, 22.577], [8.124, 2.141, 22.152], [6.372, 4.807, 21.054], [6.773, 6.153, 16.489], [4.623, 8.645, 20.567], [6.402, 9.793, 19.052], [2.843, 2.256, 18.335], [6.454, 3.246, 14.61], [7.556, 3.789, 12.76], [6.68, 2.041, 18.672], [10.046, 4.625, 18.941], [8.124, 7.393, 22.15], [6.095, 8.606, 14.224], [9.868, 3.433, 22.528], [9.776, 0.677, 17.166], [3.088, 7.176, 16.185], [1.119, 7.394, 22.151], [3.255, 7.585, 18.366], [9.869, 6.241, 22.579], [9.872, 10.055, 21.052], [9.872, 0.99, 22.579], [1.12, 5.922, 20.763], [4.62, 9.304, 18.279], [0.327, 7.569, 14.031], [5.657, 3.018, 16.535], [7.552, 9.622, 15.135], [2.872, 3.436, 22.529], [1.121, 2.14, 22.156], [3.776, 0.812, 13.024], [2.544, 0.672, 17.233], [10.153, 5.862, 17.296], [0.846, 4.297, 16.545], [2.091, 9.252, 14.292], [6.61, 1.334, 16.915], [6.487, 6.416, 12.23], [9.693, 7.475, 18.398], [0.968, 9.908, 17.015], [4.59, 5.912, 16.644], [0.241, 9.35, 14.139], [3.007, 4.753, 18.917], [4.068, 8.927, 16.252], [3.357, 2.572, 13.367], [4.901, 3.258, 13.625], [4.168, 9.571, 14.254], [6.191, 8.106, 12.517], [9.36, 2.935, 12.64]]}, "run_times": ["melt and quench of 2 cells with the learned potential PET-MAD, 64 runs (162 atoms): 2,383 to 5,736 s each on 4 vCPUs (AMD EPYC, Intel Xeon).", "r²SCAN relaxation, 128 runs (162 atoms): 90 to 1,083 s each on 16 vCPUs (AMD EPYC, Intel Xeon).", "HSE06 single point, 4 runs (162 atoms): 473 to 665 s each on 16 vCPUs (AMD EPYC, Intel Xeon)."]}